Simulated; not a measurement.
{"formula": "Y3Cu4Ge2Si2", "space_group": "Immm", "property": "plasma frequency and Fermi velocity", "method": {"name": "r²SCAN", "program": "The DFT code and BoltzTraP2 26.3.1", "known_error": "In our tests on 28 metals, its plasma frequencies missed the measured ones by 13% in the median and were mostly too high, most of all in the magnets Fe and FeSn, at 1.7 and 2.6 times the measured."}, "notes": ["BoltzTraP2 interpolated the bands from 1272 irreducible k-points. The sums over the Fermi surface are at 300 K, without spin–orbit coupling. The plasma frequency is Drude's, unscreened. All electrons are taken to have one mean free path λ, which isn't calculated. Correlations that make electrons heavier are left out."], "structure": {"cell": {"a": 4.177, "b": 6.571, "c": 13.77}, "sites": [["Y", "2a", 0, 0, 0], ["Y", "4j", 0.5, 0, 0.3689], ["Cu", "8l", 0, 0.3119, 0.3376], ["Ge", "4i", 0, 0, 0.2165], ["Si", "4h", 0, 0.1825, 0.5]], "relaxed_in": "r²SCAN", "starting_structure": "a calculated one from the Open Quantum Materials Database"}, "values": {"plasma_frequency_eV": 3.13, "rms_fermi_velocity_1e5_m_per_s": 5.86, "resistivity_times_mean_free_path_1e-16_ohm_m2": 30.6, "lowest_plasma_frequency_eV": 2.51, "highest_plasma_frequency_eV": 3.89, "resistivity_times_mean_free_path_along_best_axis_1e-16_ohm_m2": 21.3, "resistivity_times_mean_free_path_along_worst_axis_1e-16_ohm_m2": 47.0}, "ground_state": {"method": "r²SCAN", "program": "dft", "energy_above_hull_meV_per_atom": 27, "magnetic_order": "none"}, "notes_on_the_results": {"notes": ["The plasma frequency is 3.89 eV along a, 2.84 along b and 2.51 along c, with a root mean square of 3.13. On their own k-mesh, these sums have 0.19 states per eV and atom at the Fermi level.", "The resistivity times λ is 21.3 × 10⁻¹⁶ Ω m² along a, 33.7 along b and 47.0 along c, with a harmonic mean of 30.6."]}, "run_times": {"this_property": ["r²SCAN single point with band energies, 7 runs (11 atoms, 240 k-points): from 6 s (bands at 77 k-points) to 36 s (bands at 1,272 k-points) on 16 vCPUs, summing to 2.3 min.", "BoltzTraP2, band interpolation and Boltzmann transport, 4 runs (11 atoms, 4 bands): from 5 s (77 irreducible k-points) to 13 s (1,272 irreducible k-points) on 4 vCPUs (AMD EPYC), summing to 30 s.", "Together these used 39 vCPU-minutes."]}}